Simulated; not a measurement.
{"material": "amorphous Ge₄₅Sb₂₅Te₃₀", "family": "infrared chalcogenide glasses", "design": {"base": "Ge", "second": "Te", "second_percent": 30, "third": "Sb", "third_percent": 25, "fourth": null, "fourth_percent": 0}, "nominal_atomic_percent": {"Ge": 45.0, "Sb": 25.0, "Te": 30.0}, "method": "One cell of this glass, which learned potentials quenched from the melt and DFT then relaxed. One cell's values scatter about the glass's. The melts were cooled under a load, which was chosen to bring six trial glasses near their measured densities. So fast a quench leaves more disorder than a real glass has, and the composition may really crystallise or unmix. VASP then calculated the cells in r²SCAN+rVV10 at one k-point, without spin. A cell counts as relaxed if no force is over 0.15 eV/Å. A learned potential proposes how the ions follow a strain or a field, and directions in which it slides are pinned. That can leave one cell's modulus a fifth too high. The moduli are Voigt's averages, an upper bound. Neighbours are counted within 0.4 Å of the sum of their covalent radii but not across four-membered rings, and their means are over the atoms. The mean bond length averages each kind of bond's median. The formation energy is from the elements' crystals and molecules, whose runs had their own cutoff and k-meshes, with no correction. The electrons' responses are plain r²SCAN's. The spectrum is of independent electrons on a finer mesh, with the empty bands raised by HSE06's shift. Tauc's line is fitted where α is 100,000 to 400,000 per cm. The index is at 1550 nm, from that spectrum alone. The index leaves out the defects' absorption, below the Tauc gap or under 0.25 eV in r²SCAN. A nearly gapless cell's index can be a fifth from the others'.", "check_against_measurements": {"summary": "Against measurements on chalcogenide films and glasses, this method's mean error, and its root-mean-square error in a change, were: density 3% low and 4% (32 cases, and 1 with no value); Young's modulus 14% low and 20% (32 cases); index 7% high and 11% (18 cases); dielectric constant κ 4% high and 24% (8 cases, and 2 with no value); Tauc gap 22% low and 29% (27 cases). Over amorphous materials of all sorts, they were 1% high and 2% for 50 bond lengths, and 1% high and 13% for 53 coordination numbers. Between like materials the Tauc gap did no better than predicting no change. There were too few cases to judge dielectric constant κ. No formation energy or thermal conductivity was compared.", "properties": {"density": {"bar": "met", "least_change_taken_as_resolved": "10%"}, "Young's modulus": {"bar": "missed, with an error in a change of 20%, against a bar of 13% and 44% for predicting no change", "least_change_taken_as_resolved": "22%"}, "refractive index": {"bar": "missed, with an error in a change of 11%, against a bar of 3.5% and 22% for predicting no change", "least_change_taken_as_resolved": "13%"}, "mean bond length": {"bar": "missed, with an error in a change of 2.7% among films, against a bar of 2% and 22% for predicting no change", "least_change_taken_as_resolved": "4%"}, "mean coordination number": {"bar": "missed, with an error in a change of 13% (15% among films), against a bar of 10% and 69% for predicting no change", "least_change_taken_as_resolved": "17%"}}, "failed": {"Tauc gap, between like materials": "an error in a change of 29%, against a bar of 9% and 24% for predicting no change"}}, "atoms_in_the_cell": {"Ge": 44, "Sb": 24, "Te": 29}, "density_g_per_cm3": 5.472, "youngs_modulus_gpa": 32.226, "mean_coordination": 3.196, "mean_bond_length_angstrom": 2.656, "formation_energy_ev_per_atom": 0.112, "bulk_modulus_gpa": 21.225, "shear_modulus_gpa": 12.922, "failures": [], "structure_from_the_learned_potential": {"cubic_cell_side_angstrom": 14.358, "positions_angstrom": {"Ge": [[3.606, 5.714, 14.208], [1.188, 0.422, 9.958], [0.093, 1.415, 3.603], [7.245, 9.427, 12.421], [14.081, 3.967, 8.836], [5.628, 12.889, 6.276], [9.315, 8.631, 4.873], [5.07, 10.387, 11.678], [3.055, 13.488, 4.127], [13.781, 0.682, 11.71], [1.636, 2.319, 0.023], [14.033, 5.661, 7.004], [1.068, 2.09, 5.705], [4.725, 4.572, 3.454], [12.083, 1.025, 3.993], [3.318, 1.191, 5.593], [1.185, 13.851, 2.631], [4.628, 3.317, 5.678], [0.017, 8.112, 1.261], [11.423, 11.148, 11.186], [6.358, 2.736, 7.344], [0.057, 2.878, 12.582], [7.024, 0.435, 6.988], [3.811, 0.126, 10.218], [7.741, 4.495, 0.491], [13.014, 4.258, 1.593], [2.301, 6.798, 1.761], [2.222, 4.83, 3.273], [13.239, 9.952, 12.287], [6.452, 11.219, 7.968], [1.889, 14.275, 0.358], [4.299, 8.778, 9.973], [9.792, 12.253, 5.526], [2.776, 6.002, 11.79], [6.006, 6.175, 0.005], [8.207, 7.048, 3.255], [6.37, 7.895, 1.734], [6.912, 6.967, 12.236], [0.791, 3.218, 2.122], [10.368, 3.594, 7.499], [13.21, 9.95, 5.602], [8.091, 4.179, 8.483], [0.907, 11.381, 12.313], [1.239, 4.538, 5.506]], "Sb": [[8.958, 5.685, 11.11], [12.384, 4.456, 13.381], [3.546, 13.873, 7.594], [3.185, 10.54, 13.609], [13.758, 11.882, 2.61], [9.425, 9.399, 10.712], [4.275, 13.126, 0.006], [12.953, 7.58, 11.082], [4.059, 3.118, 13.745], [10.972, 0.655, 0.416], [11.187, 13.208, 2.69], [12.136, 12.612, 9.073], [10.545, 7.597, 12.669], [14.045, 13.286, 13.695], [8.21, 0.251, 9.315], [11.188, 1.09, 6.591], [7.59, 2.476, 2.271], [14.022, 1.476, 7.846], [2.23, 11.759, 6.073], [9.85, 7.635, 7.311], [1.728, 3.702, 10.662], [1.065, 7.951, 7.494], [7.289, 6.345, 7.073], [11.276, 0.522, 10.737]], "Te": [[3.192, 4.962, 7.195], [12.072, 9.774, 0.22], [11.654, 3.888, 9.806], [4.451, 9.413, 7.5], [11.515, 5.575, 6.012], [7.672, 10.638, 4.943], [5.056, 12.649, 2.723], [5.164, 6.273, 10.357], [4.069, 8.484, 2.821], [1.009, 8.76, 4.703], [11.412, 9.617, 3.716], [9.355, 12.174, 8.301], [1.847, 8.288, 10.725], [5.417, 2.249, 9.805], [8.13, 0.41, 0.458], [5.907, 12.525, 10.448], [8.73, 0.383, 5.017], [4.752, 2.245, 2.057], [10.93, 2.974, 2.646], [13.814, 12.562, 5.564], [1.01, 12.077, 9.776], [12.899, 6.526, 2.805], [0.043, 6.48, 13.396], [8.709, 3.38, 12.69], [12.942, 9.232, 8.165], [7.542, 9.99, 0.615], [9.652, 6.108, 1.302], [8.023, 4.928, 4.754], [10.185, 12.971, 12.635]]}}, "structure_relaxed_by_dft": {"cubic_cell_side_angstrom": 14.389, "positions_angstrom": {"Ge": [[3.496, 5.671, 14.253], [1.285, 0.282, 9.958], [0.201, 1.482, 3.616], [6.958, 9.515, 12.524], [14.158, 3.927, 8.889], [5.753, 12.423, 6.462], [9.285, 8.698, 4.92], [4.815, 10.613, 11.789], [3.323, 13.725, 3.972], [13.758, 0.575, 11.618], [1.599, 2.321, 14.363], [14.158, 5.706, 7.158], [1.226, 2.188, 5.689], [4.738, 4.685, 3.352], [12.236, 1.06, 4.004], [3.499, 1.293, 5.595], [1.301, 13.959, 2.642], [4.74, 3.449, 5.597], [14.2, 8.275, 1.016], [11.279, 11.325, 11.223], [6.522, 2.629, 7.097], [14.376, 2.767, 12.571], [6.911, 0.229, 6.635], [4.12, 14.345, 10.268], [7.568, 4.444, 0.547], [13.024, 4.251, 1.584], [2.183, 6.952, 1.688], [2.218, 4.985, 3.219], [13.087, 10.015, 12.299], [6.644, 10.84, 8.261], [1.777, 14.296, 0.294], [4.2, 8.804, 10.218], [9.965, 12.353, 5.28], [2.733, 5.944, 11.842], [5.882, 6.191, 0.074], [8.172, 7.06, 3.309], [6.315, 7.901, 1.794], [6.782, 7.012, 12.342], [0.818, 3.281, 2.095], [10.554, 3.575, 7.359], [13.37, 9.993, 5.684], [8.271, 3.847, 8.528], [0.839, 11.329, 12.344], [1.305, 4.656, 5.518]], "Sb": [[8.83, 5.728, 11.223], [12.294, 4.267, 13.402], [3.672, 13.921, 7.595], [2.962, 10.435, 13.826], [13.984, 11.947, 2.784], [9.154, 9.571, 10.818], [4.095, 13.099, 14.131], [12.58, 7.607, 11.207], [4.025, 3.104, 13.686], [10.924, 0.739, 0.456], [11.392, 13.265, 2.683], [12.022, 12.862, 9.128], [10.257, 7.777, 12.851], [13.965, 13.286, 13.662], [8.051, 0.215, 9.046], [11.509, 1.101, 6.604], [7.381, 2.451, 2.378], [14.194, 1.489, 7.8], [3.137, 11.791, 5.759], [9.885, 7.773, 7.436], [1.734, 3.638, 10.722], [1.152, 8.008, 7.656], [7.47, 6.228, 7.382], [11.141, 0.672, 10.884]], "Te": [[3.332, 5.078, 7.155], [11.915, 9.943, 0.219], [11.708, 3.833, 9.763], [4.38, 9.34, 7.728], [11.661, 5.768, 6.145], [7.779, 10.835, 4.695], [5.16, 12.808, 2.385], [5.077, 6.227, 10.485], [4.062, 8.512, 2.931], [1.058, 8.662, 4.846], [11.539, 9.539, 3.885], [9.498, 12.145, 8.041], [1.713, 8.218, 10.869], [5.587, 2.202, 9.62], [8.124, 0.305, 0.714], [6.375, 12.661, 10.427], [8.793, 0.377, 4.836], [4.576, 2.284, 2.025], [10.972, 3.043, 2.804], [14.038, 12.514, 5.578], [1.388, 11.96, 9.84], [12.836, 6.604, 2.653], [14.158, 6.437, 13.304], [8.469, 3.377, 12.732], [13.041, 9.357, 8.181], [7.546, 9.957, 0.659], [9.567, 5.955, 1.373], [8.039, 5.009, 4.926], [10.066, 13.059, 12.81]]}}, "run_times": ["melt and quench on a learned NEP in LAMMPS, and an anneal on PET-MAD-S 1.6, 6 runs (97 to 103 atoms): 783 to 1,374 s each on 4 vCPUs (AMD EPYC, Intel Xeon).", "r²SCAN+rVV10 relaxation in VASP, 6 runs (97 to 103 atoms): 366 to 1,130 s each on 16 vCPUs (AMD EPYC, Intel Xeon).", "r²SCAN response to a field in VASP, with no result, 3 runs: 85 to 90 s each on 16 vCPUs (AMD EPYC, Intel Xeon).", "r²SCAN+rVV10 elastic constants in VASP, 6 runs (97 to 103 atoms): 769 to 1,304 s each on 16 vCPUs (AMD EPYC, Intel Xeon).", "HSE06 levels in VASP, 4 runs (97 to 103 atoms): 165 to 256 s each on 16 vCPUs (AMD EPYC, Intel Xeon).", "r²SCAN optical spectrum in VASP, 4 runs (97 to 103 atoms): 386 to 613 s each on 16 vCPUs (AMD EPYC, Intel Xeon).", "r²SCAN response to a field in VASP (103 atoms): 3,960 s on 16 vCPUs (AMD EPYC).", "r²SCAN+rVV10 force constants in VASP (103 atoms): 377 s on 16 vCPUs (Intel Xeon)."]}